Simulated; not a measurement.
{"formula": "WO2F2", "space_group": "Pmc2_1", "property": "effective masses", "method": {"name": "r²SCAN+rVV10 without spin–orbit coupling or phonons, as the bare bands' conductivity masses, averaged over each edge's carriers at 300 K", "program": "The DFT code and BoltzTraP2 26.3.1", "known_error": "In our tests against HSE06 with spin–orbit coupling, r²SCAN's mean masses were 8% off for the electrons of 12 semiconductors and 13% off for the holes of nine, which were mostly too light."}, "notes": ["The layers lie in the bc plane.", "A carrier's mass is the harmonic mean over directions.", "The distance to the next band is the least at one k-point, among the states within 0.1 eV of the edge.", "Spin–orbit coupling on its heavy atoms can change the masses markedly.", "Values are capped at 50 mₑ. A heavier mass is only rough, and the interpolation's noise can make it far too light.", "Coordinates of k are in the reciprocal axes of the conventional cell.", "The remaining notes are on the crystal's structure and ground state.", "The gap in r²SCAN+rVV10 is typically 20 to 30% too narrow, by our tests."], "caution": "Some of these results are doubtful; see the notes after them.", "structure": {"cell": {"a": 6.459, "b": 3.878, "c": 7.67}, "sites": [["W", "2a", 0, 0.0539, 0], ["O", "2a", 0, 0.0052, 0.2284], ["O", "2a", 0, 0.496, 0.481], ["F", "4c", 0.2798, 0.0186, 0.4654]], "relaxed_in": "r²SCAN+rVV10", "starting_structure": "a calculated one from the Materials Project"}, "values": {"electron_mass_mₑ": 0.85, "electron_masses_by_direction_mₑ": {"along c": 0.39, "along b": 1.1, "along a": "over 50"}, "electron_mass_within_layers_mₑ": 0.57, "electron_density_of_states_mass_mₑ": 2.7, "effective_density_of_conduction_states_at_300_K_per_cm3": 1.1e+20, "conduction_bottom_at": "Γ", "distance_to_the_next_conduction_band_eV": 0.78, "hole_mass_mₑ": 1.7, "hole_masses_by_direction_mₑ": {"along b": 1.0, "along c": 1.4, "along a": "over 50"}, "hole_mass_within_layers_mₑ": 1.2, "hole_density_of_states_mass_mₑ": 3.9, "effective_density_of_valence_states_at_300_K_per_cm3": 2e+20, "valence_top_at": "zone-boundary point k = (0.5, 0.5, 0)", "distance_to_the_next_valence_band_eV": 0.84}, "ground_state": {"method": "r²SCAN+rVV10", "program": "dft", "energy_above_hull_meV_per_atom": 60, "magnetic_order": "none"}, "notes_on_the_results": {"notes": ["Electrons, whose edge lies at Γ: 0.39 mₑ along c, 1.08 along b and 3200 along a, with a harmonic mean of 0.85. Within the layers the mass runs from 0.39 mₑ along c to 1.08 along b, with a harmonic mean of 0.57. Their density-of-states mass, with all bands and valleys, is 2.67 mₑ. At the edge's own wavevector, the next band lies 0.93 eV higher. Among the states within 0.1 eV of the edge, that vertical distance falls to about 0.78 eV.", "Holes, whose edge lies at the zone-boundary point k = (0.5, 0.5, 0): 1.00 mₑ along b, 1.37 along c and over 11000 along a, with a harmonic mean of 1.73. Within the layers the mass runs from 1.00 mₑ along b to 1.37 along c, with a harmonic mean of 1.16. Their density-of-states mass, with all bands and valleys, is 3.92 mₑ. At the edge's own wavevector, the next band lies 1.07 eV lower. Among the states within 0.1 eV of the edge, that vertical distance falls to about 0.84 eV.", "With spin–orbit coupling the conduction bottom is at a point near k = (0.44, 0.06, 0), so the electrons' masses may differ from these.", "The remaining notes are on the crystal's structure and ground state.", "The crystal lies 60 meV per atom above another structure of this formula, one from the Materials Project in space group Cmcm."]}, "run_times": {"this_property": ["r²SCAN+rVV10 single point with band energies, 2 runs (10 atoms, 54 k-points): 9 s (bands at 1 k-point) and 12 s (bands at 60 k-points) on 4 vCPUs (AMD EPYC).", "r²SCAN+rVV10 single point with band energies, 5 runs (10 atoms, 54 k-points): from 9 s (bands at 247 k-points) to 13 s (bands at 320 k-points) on 16 vCPUs (AMD EPYC), summing to 52 s.", "BoltzTraP2, band interpolation and Boltzmann transport (10 atoms, 2 bands, 766 irreducible k-points): 28 s on 4 vCPUs (AMD EPYC).", "Together these used 17 vCPU-minutes."]}}